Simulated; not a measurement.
{"formula": "CdZnO2", "space_group": "Pna2_1", "property": "Seebeck coefficient against doping and temperature", "of": {"carriers": "electrons"}, "method": {"name": "Boltzmann equation at a constant relaxation time, on HSE06's bands with spin–orbit coupling, as our own script fitted them to its levels and r²SCAN's", "program": "The DFT code and BoltzTraP2 26.3.1", "known_error": "In our tests on 16 doped crystals with gaps under 1 eV in r²SCAN, it missed 66 measured coefficients by 20 μV/K in the median, and nine in ten by under 70."}, "notes": ["BoltzTraP2 interpolated the bands from 105 k-points that symmetry leaves distinct, and misses further points near the edges by about 1 meV.", "Each mass is that of one parabolic band with as many electrons and the same conductivity or Seebeck coefficient.", "The values without an axis are for grains of all orientations side by side.", "While one sign of carrier conducts, the coefficient depends on how the relaxation time changes with energy, and not on its length. The second set of values has scattering in proportion to the density of states, which in doped crystals missed measurements by more, nearly always falling short, and sometimes had the wrong sign.", "The highest power factor is sought among the dopings of 10¹⁷ to 10²¹ per cm³ that give the coefficient the carriers' own sign, and leave the Fermi level within 0.5 eV of the gap.", "Doping only moves the Fermi level in the static crystal's bands, which is crude at 10²¹ per cm³. Phonon drag and polarons are left out, and whether the crystal can be so doped or so heated isn't calculated.", "The remaining notes are on the crystal's structure and ground state.", "The gap of an oxide of Zn, Cd, In or tetravalent Sn in r²SCAN is often half the real one."], "caution": "Some of these results are doubtful; see the notes after them.", "structure": {"cell": {"a": 5.896, "b": 6.891, "c": 5.452}, "sites": [["Cd", "4a", 0.0898, 0.1229, 0], ["Zn", "4a", 0.0765, 0.6266, 0.0028], ["O", "4a", 0.0614, 0.6076, 0.3634], ["O", "4a", 0.1004, 0.1423, 0.4069]], "relaxed_in": "r²SCAN", "starting_structure": "a calculated one from the Alexandria database"}, "values": {"net_doping_per_cm3": [1e+18, 1e+19, 1e+20, 1e+21], "seebeck_coefficient_microvolt_per_K": {"300 K": [-290, -120, -32, null], "600 K": [-382, -195, -63, null], "900 K": [-438, -246, -93, null]}, "seebeck_coefficient_with_scattering_by_density_of_states_microvolt_per_K": {"300 K": [-239, -82, -14, null], "600 K": [-328, -146, -31, null], "900 K": [-381, -191, -49, null]}, "seebeck_coefficient_by_axis_microvolt_per_K": {"a": {"300 K": [-290, -119, -32, null], "600 K": [-382, -195, -63, null], "900 K": [-438, -246, -92, null]}, "b": {"300 K": [-291, -120, -32, null], "600 K": [-382, -195, -63, null], "900 K": [-438, -246, -93, null]}, "c": {"300 K": [-290, -120, -32, null], "600 K": [-383, -196, -64, null], "900 K": [-439, -247, -93, null]}}, "conductivity_over_relaxation_time_1e18_per_ohm_m_s": {"300 K": [0.13, 1.3, 10, null], "600 K": [0.12, 1.2, 10, null], "900 K": [0.12, 1.1, 10, null]}, "conductivity_over_relaxation_time_by_axis_1e18_per_ohm_m_s": {"a": {"300 K": [0.13, 1.3, 10, null], "600 K": [0.12, 1.2, 10, null], "900 K": [0.12, 1.1, 9.9, null]}, "b": {"300 K": [0.13, 1.3, 10, null], "600 K": [0.13, 1.2, 10, null], "900 K": [0.12, 1.2, 10, null]}, "c": {"300 K": [0.13, 1.2, 10, null], "600 K": [0.12, 1.2, 10, null], "900 K": [0.12, 1.1, 10, null]}}, "undoped_seebeck_coefficient_microvolt_per_K": {"900 K": -704}, "undoped_seebeck_coefficient_with_scattering_by_density_of_states_microvolt_per_K": {"900 K": -871}, "undoped_seebeck_coefficient_by_axis_microvolt_per_K": {"a": {"900 K": -685}, "b": {"900 K": -695}, "c": {"900 K": -732}}, "undoped_conductivity_over_relaxation_time_1e18_per_ohm_m_s": {"900 K": 0.00041}, "undoped_conductivity_over_relaxation_time_by_axis_1e18_per_ohm_m_s": {"a": {"900 K": 0.00042}, "b": {"900 K": 0.00042}, "c": {"900 K": 0.00041}}, "undoped_carriers_of_each_sign_per_cm3": {"900 K": 3200000000000000.0}, "fermi_level_above_the_conduction_band_bottom_eV": {"300 K": [-0.02, 0.07, 0.33, null], "600 K": [-0.1, 0.04, 0.32, null], "900 K": [-0.2, 0.0, 0.31, null]}, "conductivity_mass_in_electron_masses": {"300 K": [0.21, 0.22, 0.27, null], "600 K": [0.23, 0.23, 0.28, null], "900 K": [0.24, 0.25, 0.28, null]}, "seebeck_mass_in_electron_masses": {"300 K": [0.2, 0.21, 0.23, null], "600 K": [0.21, 0.21, 0.23, null], "900 K": [0.22, 0.22, 0.24, null]}, "highest_power_factor_over_relaxation_time_1e10_W_per_m_K2_s": {"300 K": 1.8, "600 K": 5.0, "900 K": 9.1}, "doping_at_that_power_factor_per_cm3": {"300 K": 8e+18, "600 K": 3e+19, "900 K": 5e+19}, "seebeck_coefficient_at_that_power_factor_microvolt_per_K": {"300 K": -131, "600 K": -132, "900 K": -133}, "gap_of_these_bands_eV": 1.59}, "ground_state": {"method": "r²SCAN", "program": "dft", "energy_above_hull_meV_per_atom": 41, "magnetic_order": "none"}, "notes_on_the_results": {"notes": ["The bands are r²SCAN's, corrected by a fit to HSE06's own levels at 38 k-points. Near the edges the fit misses a point that is left out of it by about 3 meV, on average.", "The bands have a gap of 1.59 eV, against a gap of 0.46 eV in r²SCAN with spin–orbit coupling.", "Within 0.3 eV of their bottom, the conduction bands have minima at Γ (one valley).", "The undoped values hang on the gap, and the coefficient above all on the assumption that electrons and holes have the same relaxation time. At 900 K they hold only for a perfect crystal, since a real one's defects can outnumber so few carriers. At 900 K the coefficient can be tens of μV/K off, since the sums count no state over 18 kT from the Fermi level. At 300 and 600 K the gap is too wide for the sums to give them.", "A null Seebeck coefficient at one doping is where the Fermi level would lie over 0.5 eV beyond the gap, which wasn't calculated.", "The remaining notes are on the crystal's structure and ground state.", "Learned potentials relaxed some other structures of this formula and put them higher, and DFT didn't calculate them, so one may still be lower."]}, "run_times": {"this_property": ["r²SCAN+SOC single point with band energies, 7 runs (16 atoms, 96 k-points): from 26 s (bands at 3 k-points) to 58 s (bands at 50 k-points) on 16 vCPUs, summing to 4.3 min.", "Gaussian-process model of a hybrid's correction to the bands, 3 runs: 1 s each on 4 vCPUs (AMD EPYC), summing to 3 s.", "HSE06+SOC single point with band energies, 4 runs (16 atoms, 3×3×3 k-mesh, light settings): from 2.0 min (bands at 6 k-points) to 2.9 min (bands at 9 k-points) on 32 vCPUs (AMD EPYC), summing to 9.7 min.", "BoltzTraP2, band interpolation and Boltzmann transport (16 atoms, 20 bands, 105 irreducible k-points): 11 s on 4 vCPUs (AMD EPYC).", "BoltzTraP2, band interpolation and search for valleys (16 atoms, 20 bands, 105 irreducible k-points): 6 s on 4 vCPUs (AMD EPYC).", "Together these used 6.4 vCPU-hours."]}}